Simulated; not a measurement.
{"formula": "RbClO4", "space_group": "Pnma", "property": "band gap under pressure", "method": {"name": "r²SCAN, from cells of slightly less and more volume with the shape and atoms relaxed, at 0 K", "program": "dft", "known_error": "In our tests of r²SCAN on nine mostly stiff crystals without moments, the gap's dE/d ln V was on average 1.0 eV from the measured one and its dE/dP 7 meV per GPa, though a soft crystal's error per GPa can be many times that."}, "notes": ["The remaining notes are on the crystal's structure and ground state.", "The gap in r²SCAN is typically 20 to 30% too narrow, by our tests."], "structure": {"cell": {"a": 9.263, "b": 5.772, "c": 7.482}, "sites": [["Rb", "4c", 0.182, 0.25, 0.1608], ["Cl", "4c", 0.0685, 0.25, 0.6901], ["O", "4c", 0.1859, 0.25, 0.5623], ["O", "4c", 0.4312, 0.25, 0.9005], ["O", "8d", 0.0799, 0.0455, 0.8028]], "relaxed_in": "r²SCAN", "starting_structure": "a measured one from the Crystallography Open Database"}, "values": {"gap_slope_with_pressure_meV_per_GPa": 170, "gap_slope_with_log_volume_eV": -3.14, "least_direct_gap_slope_with_log_volume_eV": -3.05, "hydrostatic_bulk_modulus_GPa": 18.5}, "measured": ["Measured: bulk modulus 17.1 GPa."], "ground_state": {"method": "r²SCAN", "program": "dft", "energy_above_hull_meV_per_atom": 19, "band_gap_eV": 6.65, "magnetic_order": "none"}, "notes_on_the_results": {"notes": ["With 2% less and more volume (steps of 0.02 in ln V), and the shape and atoms relaxed, the pressure changes by +0.39 and −0.35 GPa, which is a bulk modulus of 18.5 GPa. Each 1% of volume changes a by 0.32%, b by 0.33% and c by 0.35%.", "The r²SCAN gap changes by +63 meV when squeezed and by −63 meV when stretched, so dE/d ln V is −3.14 eV and dE/dP is 169.8 meV per GPa.", "The least direct gap changes by +61 meV when squeezed and by −61 meV when stretched, so its dE/d ln V is −3.05 eV and its dE/dP is 165.2 meV per GPa."]}, "run_times": {"this_property": ["r²SCAN relaxation in a fixed cell, 8 runs (24 atoms, 96 k-points): from 15 s (2 steps) to 40 s (6 steps) on 16 vCPUs (AMD EPYC), summing to 2.9 min.", "r²SCAN single point with band energies, 3 runs (24 atoms, 24 k-points): from 10 s to 11 s (both of those: bands at 48 k-points) on 16 vCPUs (AMD EPYC), summing to 32 s.", "Together these used 55 vCPU-minutes."]}}